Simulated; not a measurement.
{"formula": "BaZn2(BO3)2", "space_group": "P2_12_12_1", "property": "elastic stiffness", "method": {"name": "r²SCAN, from the stresses under strains of about 1% with the atoms relaxed, at 0 K", "program": "dft", "known_error": "In our tests of r²SCAN on semiconductors and insulators without moments, the bulk modulus was typically 6% from the measured one (167 crystals), and the shear modulus 4%, mostly too high (57)."}, "notes": ["The constants are the independent ones, in Voigt's notation, with x along a and y in the plane of a and b.", "The first three moduli are a polycrystal's, as Hill's means of Reuss's and Voigt's bounds, and they give the sound speeds and the Debye temperature. The hydrostatic bulk modulus is a single crystal's, in the limit of zero pressure. The minimum conductivity is Cahill's estimate of what vibrations alone would carry in the same solid fully disordered, at high temperature, and isn't the crystal's.", "An elastically stable crystal can still have unstable vibrations.", "The remaining notes are on the crystal's structure and ground state.", "The gap in r²SCAN is typically 20 to 30% too narrow, by our tests."], "values": {"bulk_modulus_GPa": 77.2, "shear_modulus_GPa": 24.8, "young_modulus_GPa": 67.1, "poisson_ratio": 0.36, "elastically_stable": true, "elastic_constants_GPa": {"C11": 161, "C12": 53.5, "C13": 58.1, "C22": 77.9, "C23": 74.6, "C33": 119, "C44": 34.6, "C55": 24.9, "C66": 23.2}, "density_g_per_cm3": 4.61, "hydrostatic_bulk_modulus_GPa": 73.3, "bulk_modulus_bounds_GPa": [73.3, 81.1], "shear_modulus_bounds_GPa": [21.6, 27.9], "universal_anisotropy_index": 1.6, "bulk_over_shear_modulus": 3.12, "young_moduli_along_x_y_z_GPa": [123, 28.8, 46.9], "linear_compressibilities_along_x_y_z_per_TPa": [2.5, 10.6, 0.53], "longitudinal_sound_speed_km_per_s": 4.89, "transverse_sound_speed_km_per_s": 2.32, "mean_sound_speed_km_per_s": 2.61, "debye_temperature_K": 333, "minimum_lattice_thermal_conductivity_W_per_m_K": 0.98}, "structure": {"cell": {"a": 4.922, "b": 9.307, "c": 12.131}, "sites": [["Ba", "4a", 0.0306, 0.1047, 0.271], ["Zn", "4a", 0.0473, 0.1302, 0.6052], ["Zn", "4a", 0.0497, 0.3417, 0.0314], ["B", "4a", 0.0303, 0.166, 0.8337], ["B", "4a", 0.0598, 0.4105, 0.5067], ["O", "4a", 0.0372, 0.8342, 0.9054], ["O", "4a", 0.0867, 0.9386, 0.0861], ["O", "4a", 0.0997, 0.5932, 0.748], ["O", "4a", 0.1219, 0.7495, 0.5926], ["O", "4a", 0.1692, 0.5394, 0.0128], ["O", "4a", 0.1922, 0.8335, 0.3425]], "relaxed_in": "r²SCAN", "starting_structure": "a measured one from the Crystallography Open Database"}, "ground_state": {"method": "r²SCAN", "program": "dft", "energy_above_hull_meV_per_atom": 5, "magnetic_order": "none"}, "run_times": {"this_property": ["r²SCAN relaxation in a fixed cell for the elastic constants, 7 runs (44 atoms, 36 k-points): from 21 s (1 step) to 2.4 min (6 steps) on 16 vCPUs, summing to 8.3 min."]}}